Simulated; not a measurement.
{"formula": "YSc2Ag6", "space_group": "C2/m", "property": "relaxed structure and formation energy", "method": {"name": "r²SCAN", "program": "dft", "known_error": "On alloys and other crystals with few anions or none in our tests, it missed measured formation enthalpies by 0.05 eV per atom and volumes by 1.5% on average. Its competing phases and elements may have used any of our builds. Put on one zero, their energies agreed within 0.13 meV per atom in nine of ten, but about one magnetic run in fifty ended in another state."}, "notes": ["A learned potential took the relaxation's first steps, and DFT finished it. No distortion of lower symmetry was looked for, except any that an order of spins or orbitals brings, so the crystal may be unstable against one.", "The hull is built from a list of measured and predicted phases of these elements, in the same method. Most of those were relaxed by a learned potential and then loosely by DFT, which in a few left the potential's cell as it was.", "In our tests the cohesive energies of 22 transition metals missed by 0.4 eV per atom on average, and a compound carries its elements' errors in proportion.", "The states at the Fermi level are averaged over about 0.1 eV.", "A label such as Ag1 counts that element's sites, in the structure's order.", "The formation energy is relative to hcp Y (ferromagnetic in r²SCAN, unlike the real metal; the moments lower that metal by about 40 meV per Y atom), hcp Sc (ferromagnetic in r²SCAN, unlike the real metal; the moments lower that metal by about 40 meV per Sc atom) and fcc Ag.", "Our list of phases has no other structure of this formula, so none was compared."], "values": {"formation_energy_eV_per_atom": -0.216, "energy_above_hull_meV_per_atom": 83, "cohesive_energy_eV_per_atom": 3.48, "band_gap_eV": 0.0, "states_at_fermi_level_per_eV_per_atom": 0.45, "unenhanced_sommerfeld_coefficient_mJ_per_K2_per_mol_of_atoms": 1.07, "density_g_per_cm3": 7.76, "volume_Å3_per_atom": 19.65, "magnetic_order": "none", "dimensions_of_bonding": 3, "is_polar": false, "nearest_neighbours_Å": {"Ag–Ag": 2.9, "Sc–Ag": 2.93, "Y–Ag": 2.93}, "neighbours": {"Y": "10 Ag at 2.93 to 3.03 Å and 4 Sc at 3.63 Å", "Sc": "10 Ag at 2.93 to 3.01 Å, 2 Y at 3.63 Å and 2 Sc at 3.63 Å", "Ag1": "3 Y (1 at 2.93, 1 at 2.97 and 1 at 3.03 Å), 5 Ag at 2.95 to 3.01 Å and 2 Sc at 2.95 Å", "Ag2": "5 Ag at 2.90 to 3.03 Å, 4 Sc at 2.93 to 3.01 Å and 1 Y at 3.02 Å"}, "lowest_mixture_of_other_formulas": [{"formula": "ScAg2", "space_group": "I4/mmm", "share_of_atoms": 0.667, "formation_energy_eV_per_atom": -0.292, "structure_is_from": "the Materials Project"}, {"formula": "YAg2", "space_group": "I4/mmm", "share_of_atoms": 0.333, "formation_energy_eV_per_atom": -0.315, "structure_is_from": "the Materials Project"}], "energy_above_that_mixture_meV_per_atom": 83}, "structure": {"cell": {"a": 5.111, "b": 15.367, "c": 5.169, "beta": 119.39}, "sites": [["Y", "2a", 0, 0, 0], ["Sc", "4h", 0, 0.166, 0.5], ["Ag", "4i", 0.3333, 0, 0.6729], ["Ag", "8j", 0.1595, 0.3302, 0.8312]], "relaxed_in": "r²SCAN", "before_relaxation": {"source": "a calculated one from the Alexandria database", "space_group": "C2/m", "cell": {"a": 5.159, "b": 15.512, "c": 5.212, "beta": 119.54}, "sites": [["Y", "2a", 0, 0, 0], ["Sc", "4h", 0, 0.1659, 0.5], ["Ag", "4i", 0.3322, 0, 0.6715], ["Ag", "8j", 0.1599, 0.3303, 0.8309]]}}, "notes_on_the_results": {"notes": ["No lower state came from starting with parallel or opposed spins."]}, "run_times": {"relaxation_and_ground_state": ["The learned potential PET-MAD, first guess at the structure, which DFT may not use (9 atoms): 11 s on 4 vCPUs (Intel Xeon).", "r²SCAN single point, 2 runs (9 atoms): 17 s (192 k-points, light settings) and 18 s (60 k-points, spin-polarised) on 4 vCPUs.", "r²SCAN single point, 9 runs: from 7 s (9 atoms, 192 k-points, spin-polarised, light settings) to 21 s (18 atoms, 96 k-points, spin-polarised, light settings) on 16 vCPUs, summing to 2.0 min.", "r²SCAN relaxation (9 atoms, 240 k-points, 5 steps): 16 s on 16 vCPUs (AMD EPYC).", "r²SCAN single point with band energies (9 atoms, 320 k-points, bands at 432 k-points): 19 s on 16 vCPUs (AMD EPYC).", "Together these used 44 vCPU-minutes."]}}